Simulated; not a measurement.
{"material": "AlN with Li on 4.17% of the cation sites and Hf on 8.33% of the cation sites, stress-free", "series": ["AlN with 2 Li on cation sites and 4 X on cation sites, in a cell of 48 formula units, stress-free: the element X changes", "AlN with n Li on cation sites and 2n Hf on cation sites, in a cell of 48 formula units, stress-free: the number n changes"], "method": "Plane-wave PAW DFT in our DFT code, with static nuclei, in a neutral periodic cell of 48 formula units, Al42Hf4Li2N48. Structures were searched with the learned potential PET-MAD, which also proposed the steps, and relaxed on r²SCAN+rVV10's forces at the k-point (¼, ¼, ¼). Values in r²SCAN, PBEsol and LDA are each relaxed again in that functional, on its own lattice, and HSE06's are single points on the r²SCAN+rVV10 structures. Energies, gaps and charges are taken on four k-points that include Γ, after a search for lower electronic states, which also tries spin in the main method, and in the others if the gap is narrow. A gap is between the last filled and the first empty level there, a defect's included. The smooth cutoff is centred at 570 eV, or 510 eV in HSE06. The cell's size and c/a are free, and it keeps its hexagonal or cubic shape. The cations are in one fixed quasi-random arrangement. Coordinations are Hoppe's effective ones, with their weighted bond lengths. The layered structure is the wurtzite's own cell, relaxed with each column's mean buckling held at zero, so it needn't be a minimum. Rock salt and zinc blende have a quasi-random arrangement of their own. Two cells' levels are lined up by the mean electrostatic potential at their N atoms. There is no vibrational, surface or interface energy.", "known_errors": ["The checks against measurements give mean differences, for r²SCAN+rVV10 unless another method is named. Our marks were set beforehand. A value's is in brackets, and changes between compositions or stresses have to be within 50% of their size, with 80% going the right way.", "The lattice constant a, against AlScN and GaScN films: 0.8% off on 13 values (mark 1%); the changes are 31% off; 9 of 9 go the right way. This met our marks.", "The ratio c/a, against AlScN, AlBN, GaScN and ZnMgO films: 0.9% off on 20 values (mark 1.5%); the changes are 33% off; 12 of 12 go the right way. This met our marks.", "The HSE06 gap, against AlScN, AlBN, AlYN and ZnMgO films: 12% off on 13 values (mark 10%); the changes are 39% off; 7 of 8 go the right way. This missed our marks.", "The dopant's share past which rock salt is lower than wurtzite, against where it first appears in films: 33% off on 4 values (mark 25%). This missed our marks. It's 49% against 35 to 40% in AlScN, 37% against 58% in ZnMgO, and 19% against 30% in AlCrN.", "Other dopants weren't checked, nor the effects of vacancies or strain.", "VASP's r²SCAN+rVV10 differs by 1% on 7 energies (of 339 meV per formula unit on average).", "In undoped crystals, on 33 energies (of 350 meV per formula unit on average), the differences from the RPA are 3% for r²SCAN+rVV10, 5% for r²SCAN, 9% for PBEsol, 6% for LDA and 4% for HSE06.", "A doped cell's stress-free phases are searched twice, the second time harder. So a lower form may remain.", "Another quasi-random arrangement of the dopants changed 36 energies between phases by 5% on average, and 27 meV per formula unit at most."], "energy_over_the_wurtzite_phase_meV_per_formula_unit": {"layered hexagonal (held flat)": {"r²SCAN+rVV10": 155.1, "r²SCAN": 165.3, "PBEsol": 121.1, "LDA": 116.2, "HSE06": 153.1, "methods_agree_on_the_sign": "yes"}, "rock salt": {"r²SCAN+rVV10": 233.2, "r²SCAN": 275.7, "PBEsol": 146.3, "LDA": 132.2, "HSE06": 228.3, "methods_agree_on_the_sign": "yes"}, "zinc blende": {"r²SCAN+rVV10": 89.0, "r²SCAN": 89.0, "PBEsol": 83.1, "LDA": 85.0, "HSE06": 94.6, "methods_agree_on_the_sign": "yes"}}, "lowest_of_these": {"r²SCAN+rVV10": "wurtzite", "r²SCAN": "wurtzite", "PBEsol": "wurtzite", "LDA": "wurtzite", "HSE06": "wurtzite"}, "changes": {"from": "AlN, stress-free", "the layered hexagonal (held flat) phase's energy over the wurtzite phase's, in meV per formula unit": {"r²SCAN+rVV10": -62.3, "r²SCAN": -62.1, "PBEsol": -63.6, "LDA": -65.0, "HSE06": -62.8, "methods_agree_on_the_sign": "yes"}, "the rock salt phase's energy over the wurtzite phase's, in meV per formula unit": {"r²SCAN+rVV10": -67.7, "r²SCAN": -66.5, "PBEsol": -62.4, "LDA": -61.8, "HSE06": -62.1, "methods_agree_on_the_sign": "yes"}, "the zinc blende phase's energy over the wurtzite phase's, in meV per formula unit": {"r²SCAN+rVV10": 41.1, "r²SCAN": 40.7, "PBEsol": 38.6, "LDA": 39.9, "HSE06": 42.3, "methods_agree_on_the_sign": "yes"}, "the wurtzite phase's gap, in eV": {"r²SCAN+rVV10": -1.43, "r²SCAN": -1.42, "PBEsol": -1.14, "LDA": -1.45, "HSE06": -1.33, "methods_agree_on_the_sign": "yes"}, "the wurtzite phase's last filled and first empty levels, in eV": {"HSE06": [0.88, -0.45]}}, "phases": {"wurtzite": {"search": "PET-MAD relaxed 51 starts, of which 51 kept this phase, and r²SCAN+rVV10 refined 2.", "r²SCAN+rVV10": {"a_A": 3.152, "c_A": 4.998, "c_over_a": 1.586, "mean_u": 0.3842, "least_and_most_buckling_of_a_column_A": [0.49, 0.65], "volume_per_cation_site_A3": 21.5, "by_element": {"Al": {"coordination": 4.0, "bond_A": 1.894, "bader_charge_e": 2.5}, "Hf": {"coordination": 4.0, "bond_A": 2.031, "bader_charge_e": 2.33}, "Li": {"coordination": 3.9, "bond_A": 2.035, "bader_charge_e": 0.87}, "N": {"coordination": 3.9, "bond_A": 1.906, "bader_charge_e": -2.42}}}, "r²SCAN": {"a_A": 3.156, "c_A": 5.007}, "PBEsol": {"a_A": 3.16, "c_A": 5.003}, "LDA": {"a_A": 3.135, "c_A": 4.962}, "gap_eV": {"r²SCAN+rVV10": 3.46, "r²SCAN": 3.48, "PBEsol": 2.97, "LDA": 2.97, "HSE06": 4.3}}, "layered hexagonal (held flat)": {"r²SCAN+rVV10": {"a_A": 3.338, "c_A": 4.188, "c_over_a": 1.255, "mean_u": 0.5, "least_and_most_buckling_of_a_column_A": [0.0, 0.0], "volume_per_cation_site_A3": 20.21, "by_element": {"Al": {"coordination": 4.6, "bond_A": 1.952, "bader_charge_e": 2.52}, "Hf": {"coordination": 4.8, "bond_A": 2.072, "bader_charge_e": 2.34}, "Li": {"coordination": 4.7, "bond_A": 2.076, "bader_charge_e": 0.88}, "N": {"coordination": 4.6, "bond_A": 1.964, "bader_charge_e": -2.44}}}, "r²SCAN": {"a_A": 3.342, "c_A": 4.194}, "PBEsol": {"a_A": 3.35, "c_A": 4.189}, "LDA": {"a_A": 3.324, "c_A": 4.149}, "gap_eV": {"r²SCAN+rVV10": 2.73, "r²SCAN": 2.76, "PBEsol": 2.33, "LDA": 2.29, "HSE06": 3.54}, "last_filled_and_first_empty_levels'_shifts_from_the_wurtzite_phase_eV": {"HSE06": [0.5, -0.26]}}, "rock salt": {"search": "PET-MAD relaxed 51 starts, of which 51 kept this phase, and r²SCAN+rVV10 refined 2.", "r²SCAN+rVV10": {"a_A": 4.105, "volume_per_cation_site_A3": 17.29, "by_element": {"Al": {"coordination": 5.8, "bond_A": 2.03, "bader_charge_e": 2.54}, "Li": {"coordination": 5.9, "bond_A": 2.141, "bader_charge_e": 0.88}, "Hf": {"coordination": 5.9, "bond_A": 2.12, "bader_charge_e": 2.4}, "N": {"coordination": 5.8, "bond_A": 2.042, "bader_charge_e": -2.46}}}, "r²SCAN": {"a_A": 4.11}, "PBEsol": {"a_A": 4.112}, "LDA": {"a_A": 4.078}, "gap_eV": {"r²SCAN+rVV10": 2.45, "r²SCAN": 2.48, "PBEsol": 1.95, "LDA": 1.89, "HSE06": 3.2}, "last_filled_and_first_empty_levels'_shifts_from_the_wurtzite_phase_eV": {"HSE06": [0.16, -0.95]}}, "zinc blende": {"search": "PET-MAD relaxed 51 starts, of which 51 kept this phase, and r²SCAN+rVV10 refined 2.", "r²SCAN+rVV10": {"a_A": 4.423, "volume_per_cation_site_A3": 21.62, "by_element": {"Al": {"coordination": 3.9, "bond_A": 1.894, "bader_charge_e": 2.49}, "Li": {"coordination": 3.9, "bond_A": 2.057, "bader_charge_e": 0.87}, "Hf": {"coordination": 4.0, "bond_A": 2.029, "bader_charge_e": 2.29}, "N": {"coordination": 3.9, "bond_A": 1.908, "bader_charge_e": -2.4}}}, "r²SCAN": {"a_A": 4.428}, "PBEsol": {"a_A": 4.432}, "LDA": {"a_A": 4.396}, "gap_eV": {"r²SCAN+rVV10": 1.92, "r²SCAN": 1.95, "PBEsol": 1.5, "LDA": 1.49, "HSE06": 2.63}, "last_filled_and_first_empty_levels'_shifts_from_the_wurtzite_phase_eV": {"HSE06": [0.17, -1.5]}}}, "r²SCAN+rVV10_structure_of_the_wurtzite_phase": {"cell_A": [[9.455, 0.0, 0.0], [0.0, 10.918, 0.0], [0.0, 0.0, 9.996]], "fractional_positions": {"Al": "0.9988 0.9982 0.0004; 0.1647 0.2488 0.0000; 0.0009 0.1612 0.2508; 0.1638 0.4148 0.2456; 0.9934 0.9983 0.5022; 0.1589 0.2506 0.5031; 0.9988 0.1648 0.7521; 0.1619 0.4158 0.7536; 0.0040 0.5050 0.9938; 0.1692 0.7477 0.9987; 0.0018 0.6739 0.2482; 0.1621 0.9149 0.2434; 0.9951 0.5024 0.5065; 0.1597 0.7517 0.5039; 0.0023 0.6713 0.7496; 0.1624 0.9128 0.7539; 0.3338 0.9974 0.0034; 0.5004 0.2460 0.0053; 0.3307 0.1696 0.2462; 0.5025 0.4137 0.2479; 0.5059 0.2467 0.4982; 0.3294 0.1633 0.7553; 0.3302 0.5036 0.0091; 0.4987 0.7481 0.0018; 0.3370 0.6772 0.2403; 0.5054 0.9127 0.2442; 0.5102 0.7502 0.5032; 0.5031 0.9123 0.7537; 0.6675 0.9974 0.9999; 0.8331 0.2462 0.9974; 0.6660 0.1597 0.2504; 0.6736 0.9972 0.5020; 0.8329 0.2469 0.5053; 0.6691 0.1608 0.7525; 0.8376 0.4168 0.7551; 0.6661 0.5062 0.0012; 0.8343 0.7502 0.0034; 0.8340 0.9123 0.2483; 0.6735 0.5061 0.5021; 0.8317 0.7480 0.4990; 0.6691 0.6753 0.7477; 0.8350 0.9149 0.7504", "Hf": "0.3328 0.9982 0.4926; 0.4978 0.4177 0.7491; 0.3297 0.5053 0.4817; 0.8342 0.4189 0.2446", "Li": "0.3310 0.6756 0.7532; 0.6659 0.6735 0.2500", "N": "0.9996 0.0008 0.1900; 0.1633 0.2497 0.1905; 0.9977 0.1647 0.4428; 0.1476 0.4111 0.4357; 0.9993 0.0023 0.6922; 0.1648 0.2484 0.6936; 0.9999 0.1658 0.9415; 0.1682 0.4150 0.9439; 0.0125 0.5081 0.1830; 0.1664 0.7522 0.1901; 0.9998 0.6630 0.4404; 0.1521 0.9144 0.4347; 0.9996 0.4997 0.6955; 0.1546 0.7579 0.6867; 0.0007 0.6680 0.9386; 0.1668 0.9173 0.9446; 0.3323 0.0025 0.1995; 0.5002 0.2465 0.1947; 0.3311 0.1803 0.4385; 0.5151 0.4113 0.4439; 0.3317 0.9991 0.6975; 0.4997 0.2371 0.6891; 0.3328 0.1661 0.9453; 0.4964 0.4147 0.9531; 0.3330 0.4980 0.2087; 0.4937 0.7576 0.1859; 0.3331 0.6860 0.4357; 0.5138 0.9154 0.4363; 0.3197 0.4919 0.6814; 0.5106 0.7567 0.6886; 0.3333 0.6631 0.9581; 0.5000 0.9186 0.9428; 0.6686 0.9989 0.1896; 0.8334 0.2380 0.1887; 0.6693 0.1637 0.4419; 0.8334 0.4139 0.4510; 0.6690 0.9996 0.6920; 0.8323 0.2501 0.6957; 0.6654 0.1662 0.9420; 0.8345 0.4161 0.9478; 0.6573 0.4932 0.1846; 0.8464 0.7551 0.1873; 0.6693 0.6646 0.4529; 0.8340 0.9153 0.4408; 0.6783 0.5038 0.6936; 0.8372 0.7519 0.6910; 0.6682 0.6678 0.9391; 0.8334 0.9175 0.9399"}}, "run_times": ["one phase's search with PET-MAD, and its r²SCAN+rVV10 relaxations in our DFT code, 6 runs (96 atoms): 99 to 249 s each on 8 vCPUs (AMD EPYC, AMD EPYC 9755, Intel Xeon).", "one route's r²SCAN+rVV10 relaxations and elastic bands in our DFT code, with starts and steps from PET-MAD (96 atoms): 538 s on 8 vCPUs (AMD EPYC 9755).", "r²SCAN+rVV10 single points in our DFT code, with a search for lower electronic states and Bader charges (96 atoms): 728 s on 8 vCPUs (AMD EPYC 9755).", "the phases, bands and saddle relaxed again in r²SCAN, in our DFT code, with steps from PET-MAD (96 atoms): 471 s on 8 vCPUs (Intel Xeon 6975P-C).", "r²SCAN single points in our DFT code, with a search for lower electronic states (96 atoms): 287 s on 8 vCPUs (AMD EPYC 9755).", "the phases, bands and saddle relaxed again in PBEsol, in our DFT code, with steps from PET-MAD (96 atoms): 318 s on 8 vCPUs (AMD EPYC 9755).", "PBEsol single points in our DFT code, with a search for lower electronic states (96 atoms): 83 s on 8 vCPUs (AMD EPYC 9755).", "the phases, bands and saddle relaxed again in LDA, in our DFT code, with steps from PET-MAD (96 atoms): 303 s on 8 vCPUs (AMD EPYC 9755).", "LDA single points in our DFT code, with a search for lower electronic states (96 atoms): 68 s on 8 vCPUs (AMD EPYC 9755).", "HSE06 single points in our DFT code, with a search for lower electronic states (96 atoms): 42 s on one H100."]}